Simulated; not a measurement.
{"formula": "Fr2HgSe2", "space_group": "Pbam", "property": "electric field gradients and quadrupole couplings", "method": {"name": "r²SCAN+rVV10", "program": "dft", "known_error": "These runs use's own PAW data, which differ from the ground state's."}, "notes": ["The gradients are for atoms at rest. Vzz is the tensor's principal value of largest size. A coupling is the size of eQVzz/h, for the isotope's tabulated quadrupole moment Q (Stone, IAEA, INDC(NDS)-0833, 2021).", "Spin–orbit coupling is left out, which can move the gradients at and beside Hg. In our tests it moved some heavy elements' by next to nothing, and Bi's in Bi₂Se₃ by over half.", "We haven't compared a gradient at Fr and Hg with measurement, so the known error doesn't cover it.", "The remaining notes are on the crystal's structure and ground state.", "Nearly all the compounds of Fr from which the hull is built are copies of like elements' compounds, so a missing competing phase is likelier than usual.", "The gap in r²SCAN+rVV10 is typically 20 to 30% too narrow, by our tests."], "values": {"sites": {"Fr": {"Vzz_1e21_V_per_m2": 18.3, "asymmetry": 0.19}, "Hg": {"Vzz_1e21_V_per_m2": -72.6, "asymmetry": 0.0, "Vzz_axis": "towards a neighbouring Se", "isotope": "201Hg", "quadrupole_coupling_size_MHz": 680, "highest_NQR_line_MHz": 340}, "Se": {"Vzz_1e21_V_per_m2": 35.8, "asymmetry": 0.02}}}, "structure": {"cell": {"a": 8.363, "b": 10.455, "c": 4.794}, "sites": [["Fr", "4g", 0.1006, 0.3252, 0], ["Hg", "2b", 0, 0, 0.5], ["Se", "4h", 0.2293, 0.5846, 0.5]], "relaxed_in": "r²SCAN+rVV10", "starting_structure": "a guess, made by putting other elements into another crystal's structure, with its cell estimated from like compounds, by learned potentials and a fit to DFT's volumes"}, "ground_state": {"method": "r²SCAN+rVV10", "program": "dft", "energy_above_hull_meV_per_atom": 0, "magnetic_order": "none"}, "notes_on_the_results": {"notes": ["Among the atoms of Hg, Vzz lies along 2 different directions."]}, "run_times": {"this_property": ["r²SCAN+rVV10 single point with electric field gradients (10 atoms, 96 k-points): 41 s on 4 vCPUs (Intel Xeon)."]}}